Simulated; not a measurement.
{"formula": "Bi2O2S", "space_group": "Pnnm", "property": "electric field gradients and quadrupole couplings", "method": {"name": "r²SCAN", "program": "dft", "known_error": "In our tests on 74 crystals, 83 quadrupole couplings of various elements lay typically 10% from the measured ones, and within 25% four times in five, though small ones can be far off."}, "notes": ["The gradients are for atoms at rest. Vzz is the tensor's principal value of largest size. A coupling is the size of eQVzz/h, for the isotope's tabulated quadrupole moment Q (Stone, IAEA, INDC(NDS)-0833, 2021, and for Bi arXiv:2503.19488). The gradients are calculated with harder PAW data than usual, which can change the gradients at elements other than Bi by about a tenth.", "Spin–orbit coupling is left out, which can move the gradients at and beside Bi. In our tests it moved some heavy elements' by next to nothing, and Bi's in Bi₂Se₃ by over half.", "The remaining notes are on the crystal's structure and ground state.", "Without spin–orbit coupling, the gap in r²SCAN of a compound of Pb, Bi or Po can be far wider than the real one, as it is in PbTe and Bi₂Te₃.", "With spin–orbit coupling a gap in r²SCAN is usually too narrow, so it needn't be nearer the real one than the gap without."], "values": {"sites": {"Bi": {"Vzz_1e21_V_per_m2": -22.1, "asymmetry": 0.19, "Vzz_axis": "at 26° to its shortest bond (to O)", "isotope": "209Bi", "quadrupole_coupling_size_MHz": 226, "highest_NQR_line_MHz": 37.5}, "O": {"Vzz_1e21_V_per_m2": 2.76, "asymmetry": 0.79, "isotope": "17O", "quadrupole_coupling_size_MHz": 1.71, "highest_NQR_line_MHz": 0.468}, "S": {"Vzz_1e21_V_per_m2": -3.62, "asymmetry": 0.31, "isotope": "33S", "quadrupole_coupling_size_MHz": 6.07, "highest_NQR_line_MHz": 3.08}}}, "structure": {"cell": {"a": 3.92, "b": 11.965, "c": 3.849}, "sites": [["Bi", "4g", 0.1111, 0.3556, 0], ["O", "4g", 0.4232, 0.7486, 0], ["S", "2a", 0, 0, 0]], "relaxed_in": "r²SCAN", "starting_structure": "a calculated one from the Materials Project"}, "ground_state": {"method": "r²SCAN", "program": "dft", "energy_above_hull_meV_per_atom": 0, "magnetic_order": "none"}, "notes_on_the_results": {"notes": ["By Löwdin's projections, Bi's p orbital along the axis of Vzz holds 0.62 electrons, and the two across it 0.58 each on average. These counts move charge from anions to cations, so they compare only between sites with like neighbours, and to about 0.03 electron. So small an imbalance says little about the gradient."]}, "run_times": {"this_property": ["r²SCAN single point with electric field gradients (10 atoms, 196 k-points, 800 eV cutoff): 42 s on 4 vCPUs (Intel Xeon).", "r²SCAN single point (10 atoms, 196 k-points): 7 s on 4 vCPUs (AMD EPYC).", "Together these used 3.3 vCPU-minutes."]}}